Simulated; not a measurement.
{"material": "amorphous Sn₈₀Ge₁₄Zn₆ oxide", "nominal_atomic_percent": {"Ge": 4.76, "O": 65.99, "Sn": 27.21, "Zn": 2.04}, "how_its_cells_were_made": "The learned potential PET-MAD-S 1.6 cooled 6 melts of about 100 atoms (starting temperature 3200 to 3600 K) at 70 to 78 K/ps, with its pressure corrected to DFT's, to 45% of their starting temperature, and then to 300 K in a few ps. VASP, in r²SCAN+rVV10 without spin, then relaxed each glass's atoms and volume at 0 K. Springs kept the hot anions from pairing. So fast a quench leaves more disorder than a real glass has, and the composition may really crystallise or unmix.", "cell": "Number 3 of 6. One cell's values scatter about the glass's.", "atoms_in_the_cell": {"Ge": 4, "O": 66, "Sn": 28, "Zn": 2}, "structure": {"method": "A learned potential's quench, last relaxed in r²SCAN+rVV10 by our DFT code.", "cubic_cell_side_angstrom": 10.801, "positions_angstrom": {"Ge": [[6.39, 8.18, 4.33], [5.54, 2.81, 2.45], [9.4, 10.0, 0.52], [10.76, 8.17, 3.64]], "O": [[5.08, 8.72, 1.67], [8.59, 0.99, 3.98], [3.56, 10.77, 0.61], [8.46, 10.66, 7.09], [7.57, 1.42, 9.08], [7.31, 6.15, 0.06], [4.41, 5.03, 4.68], [6.9, 9.02, 5.82], [5.72, 0.54, 7.67], [1.99, 7.05, 9.27], [10.45, 5.75, 8.38], [2.37, 6.51, 6.55], [9.04, 9.84, 9.49], [6.55, 3.7, 9.56], [10.14, 2.88, 4.23], [4.43, 6.61, 10.4], [6.9, 9.72, 3.46], [3.99, 4.02, 10.68], [2.57, 8.43, 1.03], [4.79, 8.16, 7.95], [2.1, 4.07, 5.11], [10.5, 7.65, 2.01], [0.26, 6.63, 4.48], [5.37, 1.06, 2.11], [2.66, 6.52, 2.8], [10.13, 10.34, 2.13], [7.18, 8.14, 8.59], [10.58, 2.73, 7.27], [3.41, 10.38, 3.63], [5.23, 4.82, 2.24], [8.1, 8.86, 1.05], [3.68, 2.85, 2.67], [3.01, 9.51, 9.24], [0.35, 9.48, 10.7], [1.36, 1.21, 3.78], [4.66, 7.94, 4.38], [10.66, 10.61, 5.75], [6.19, 3.06, 4.06], [0.96, 4.15, 2.62], [3.27, 9.92, 6.4], [1.33, 1.23, 1.17], [1.31, 5.64, 0.48], [2.97, 1.43, 9.08], [1.05, 8.69, 7.1], [1.28, 3.4, 10.18], [5.94, 9.91, 10.31], [8.2, 4.63, 4.18], [7.79, 5.67, 7.91], [9.76, 7.12, 10.61], [10.14, 5.0, 5.98], [1.5, 8.91, 3.94], [2.35, 4.19, 8.03], [9.27, 8.57, 4.36], [9.33, 3.76, 9.83], [7.07, 6.96, 3.02], [8.07, 0.54, 0.77], [2.07, 1.46, 6.47], [9.67, 2.53, 1.29], [6.59, 6.59, 5.43], [9.46, 5.22, 1.91], [0.53, 0.53, 8.84], [7.78, 3.13, 6.73], [4.94, 5.31, 7.67], [6.77, 3.27, 1.22], [9.57, 8.01, 7.3], [4.55, 2.71, 6.92]], "Sn": [[9.26, 4.19, 7.68], [1.88, 0.06, 10.35], [8.83, 7.03, 8.92], [6.29, 2.61, 7.94], [3.03, 0.98, 2.26], [10.77, 4.13, 0.7], [2.88, 8.17, 7.67], [1.33, 2.44, 8.43], [8.03, 2.47, 10.72], [3.52, 4.65, 6.45], [8.46, 6.93, 1.49], [2.87, 4.67, 3.3], [10.36, 1.38, 2.81], [3.79, 0.82, 7.36], [8.37, 10.18, 5.08], [10.15, 4.87, 3.87], [5.69, 5.01, 0.15], [0.93, 7.57, 0.28], [6.32, 5.2, 3.98], [4.31, 8.65, 10.58], [6.16, 6.86, 7.34], [0.3, 6.68, 6.63], [7.15, 10.21, 8.67], [1.8, 10.55, 5.13], [6.48, 10.22, 1.55], [10.3, 9.98, 7.68], [2.68, 5.18, 9.82], [3.41, 8.36, 2.93]], "Zn": [[0.8, 2.68, 5.48], [8.07, 2.72, 4.77]]}}, "density": {"method": "The volume that VASP's r²SCAN+rVV10 gave after the learned potential's quench.", "known_error": "It was 4% from the measured density (root mean square) in 45 oxide glasses and dense films.", "g_per_cm3": 6.33}, "thermal_conductivity": {"method": "Calculated by the harmonic theory of Allen and Feldman, in r²SCAN+rVV10 without spin, by our plane-wave PAW DFT code. That relaxed the cell's atoms again at its volume, to 0.003 eV/Å, and found its force constants by perturbation theory, at 500 eV and Γ. They were interpolated to 4×4×4 wavevectors, with the long-ranged forces of the Born charges. A mode's diffusivity sums its couplings to the others by the heat flux, and we gave that sum's delta function a Gaussian's standard deviation of 1.1 meV, which is four spacings of the lower half of the modes. The modes have Bose–Einstein statistics, and the structure is frozen at every temperature. Anharmonicity, the long free paths of sound waves, any electrons' heat and a film's interfaces are left out.", "known_error": "It usually reads low, and it failed its check on films. For about 55 bulk oxide glasses at room temperature, it gave a median 0.8 of the measured value, and 0.65 to 1.1 for eight in ten. About a quarter of those were measured as diffusivities, which we multiplied by our own heat capacities. For 19 oxide and nitride films the median was 0.8 too, but that range was 0.5 to 1.6, and it predicted the changes between one laboratory's films no better than assuming none. In–Zn and In–Ga–Zn oxides read 0.45 to 0.75, and no oxide of Hf or Zr could be checked. Other temperatures are nearly unchecked, and the cold values can be much lower still, as Si₃N₄'s was at 100 K.", "at_300_k_w_per_m_k": 0.836, "along_x_y_and_z_at_300_k_w_per_m_k": [0.873, 0.844, 0.79], "by_temperature_w_per_m_k": {"100 K": 0.454, "150 K": 0.608, "200 K": 0.713, "250 K": 0.785, "300 K": 0.836, "400 K": 0.898, "500 K": 0.933, "600 K": 0.953}}, "dielectric_response": {"method": "Perturbation theory in r²SCAN+rVV10 by our DFT code, on a shifted 2×2×2 mesh, with the ions' part from the harmonic modes at Γ. One soft mode can dominate that part in a cell.", "known_error": "These weren't themselves checked against measurements. In 356 oxide cells both constants were a median 2% above those of a method in VASP, whose static constant erred by about 25% against measured oxides. That one was 1.6 to 1.8 times too high for five of nine films with much La or Zr, and only 0.4 to 0.6 of the four highest measured constants, those of Nb₂O₅, SrTa₂O₆, LaLuO₃ and a bismuth borate.", "electronic_dielectric_constant": 4.23, "static_dielectric_constant": 15.1, "mean_born_charges_e": {"Ge": 3.69, "O": -2.06, "Sn": 4.15, "Zn": 2.32}}, "run_times": ["r²SCAN+rVV10 relaxation, perturbation theory with a field and Allen–Feldman sums in our DFT code (100 atoms): 821 s on 16 vCPUs (AMD EPYC)."]}